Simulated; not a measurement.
{"formula": "Cs2(N3)Cl", "space_group": "P4/mbm", "property": "Bader charges", "method": {"name": "r²SCAN+rVV10, with Bader's analysis of the density", "program": "our DFT code", "known_error": "In our tests on over 100 crystals, our DFT code's and VASP's mean charges of an element differed by 0.01 e in the median, and by about 0.3 e at most, in perchlorates, where our DFT code's match a calculation with all the electrons."}, "notes": ["Sites are numbered by element in the order of the structure's list, and are given only where an element's atoms differ by 0.05 e or more.", "A Bader charge is not an oxidation state: in a salt it's usually smaller, and in an alloy it also counts how the atoms share the space.", "Our own script averages the atoms' charges, and gives any maximum of the density on a bond between two like atoms of a non-metal or metalloid to those atoms.", "The remaining notes are on the crystal's structure and ground state.", "r²SCAN makes azides too stable beside N₂. So an azide can seem stable though the real one would release energy by giving off N₂.", "The gap in r²SCAN+rVV10 is typically 20 to 30% too narrow, by our tests."], "values": {"mean_charges_e": {"Cs": 0.86, "N": -0.29, "Cl": -0.85}, "charges_of_unlike_sites_e": {"N1": -0.26, "N2": -0.31}, "mean_basin_volumes_Å3": {"Cs": 35.4, "N": 14.5, "Cl": 36.9}}, "structure": {"cell": {"a": 6.12, "c": 8.074}, "sites": [["Cs", "4e", 0, 0, 0.2379], ["N", "2c", 0, 0.5, 0.5], ["N", "4h", 0.136, 0.636, 0.5], ["Cl", "2d", 0, 0.5, 0]], "relaxed_in": "r²SCAN+rVV10", "starting_structure": "a calculated one, made by putting other elements into a structure from the Materials Project or the Crystallography Open Database and relaxing it with the learned potential PET-OMat"}, "ground_state": {"method": "r²SCAN+rVV10", "program": "our DFT code", "energy_above_hull_meV_per_atom": 1, "magnetic_order": "none"}, "run_times": {"this_property": ["Our DFT code, r²SCAN+rVV10 single point with Bader charges (12 atoms, 150 k-points): 29 s on 4 vCPUs (Intel Xeon)."]}}